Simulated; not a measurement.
{"material": "amorphous SiO₂/largely crystalline HfO₂ with an oxide layer of 75% Lu and 25% Rb", "family": "dipole layers between amorphous silica and largely crystalline hafnia", "design": {"dopant": "Rb", "codopant": "Lu", "share": 75}, "added_cations_1e14_per_cm2": {"Lu": 5.44, "Rb": 1.81}, "method": "Learned potentials made this structure. NEP89 quenched the two films, and PET-MAD relaxed them, and then, with every mass set to 25 u, melted the middle of the stack at 5000 K, held it at 3200 K for 4.5 ps, cooled it to 1400 K in 9 ps and then to 100 K, and relaxed it. r²SCAN at 500 eV (PAW, Γ point, dipole correction) then relaxed it for up to 12 steps, towards 0.12 eV/Å. Atoms tagged 0 stayed where the potentials put them, and those tagged 2 moved as one body. The undoped stacks' and crystalline oxides' values were calculated beforehand in the DFT code, with the same PAW files. A threshold shift is the vacuum step of a blank, which is the same stack with a layer of HfO₂, less this stack's.", "check_against_measurements": "This method missed its check: for six elements, differences between mean shifts were 0.32 V off, where 0.25 was allowed and predicting no change gives 0.44. That supports a large change's direction, and not its size. The other quantities are unchecked. No measured shift was compared for Lu. No measured shift was compared for Rb.", "limits": "There is no silicon channel, gate metal or fixed charge, and the layer was put at the interface by hand. The potentials have no explicit long-range electrostatics. PET-MAD's energies favour large dipoles more than r²SCAN's do, so it probably exaggerates differences between layers. The slab's free faces can set its gap. The melt's height is fixed by an assumed volume for each oxide, which the added thickness mostly repeats.", "note": "This is one small glass. Its step scatters from glass to glass by 0.6 to 1.2 V, depending on the layer, so only the mean of many is a prediction. A state's shares are as the DFT code divides it among the atoms, and another division would give other shares.", "zero_of_the_shifts": "The blank only adds HfO₂ to HfO₂, which should shift nothing, yet its vacuum step lies 0.26 ± 0.05 V from that of the stack with no layer, for an unknown cause. So the zero of these shifts is unsure by about that much, and those from the blank were mostly more negative than the measured ones.", "threshold_shift_of_all_cells_V": {"mean": -0.663, "standard_error": 0.092, "cells": 127, "mean_from_the_stack_with_no_layer": -0.401}, "r2SCAN": {"vacuum_step_hafnia_less_silica_eV": -0.412, "slab_gap_eV": 4.447, "highest_filled_state_shares": {"Si": 0.03, "O": 0.91, "Hf": 0.0, "Rb": 0.0, "Lu": 0.06}, "lowest_empty_state_shares": {"Si": 0.0, "O": 0.48, "Hf": 0.47, "Rb": 0.0, "Lu": 0.04}, "threshold_shift_V": 0.016, "largest_force_left_eV_per_angstrom": 0.067, "dopants": {"Lu": {"effective_coordination_number": 5.01, "oxygen_bond_angstrom": 2.193, "share_of_its_oxygens_on_Si": 0.42, "share_of_its_oxygens_on_Hf": 0.62}, "Rb": {"effective_coordination_number": 8.18, "oxygen_bond_angstrom": 3.047, "share_of_its_oxygens_on_Si": 0.94, "share_of_its_oxygens_on_Hf": 0.12}}, "Si_O_Si_bridges": 42, "oxygens_on_one_Si": 12, "O_O_bonds": 0}, "structure_from_the_learned_potentials": {"cell_angstrom": [10.5, 10.5, 30.0], "elements": "Si O O Si Si Si Si O O Si Si O Si O O O O O O Si O O Si O O O O Si O Si O Si O O O O O O Si O O O Si O Si O Si Si O Si O Si Si O O Si O O O O O O O Si O Si O O O O O O O O O O Hf O O O O O O Hf Hf O Hf Hf Hf Hf O Hf O O Hf Hf Hf O O O O O O Hf Hf O O O O O O O Hf O O Hf O O O O O Hf O Hf O O O O O O O Hf O Hf O Hf Hf O O O Hf O Hf Hf O Rb O Lu Lu Lu Lu O Lu O O Rb O O O Lu O O", "tags": "111001111100101010001101100110101000101010111000011100101001101101110101111211211211111112111211211121221121112122111221211122121221121121112211111111111111111111", "positions_angstrom": [[3.576, 1.638, 14.532], [4.093, 4.361, 10.853], [3.01, 8.089, 10.752], [3.596, 3.694, 6.626], [5.059, 10.08, 8.446], [7.978, 6.358, 13.632], [3.116, 5.248, 11.831], [9.592, 10.375, 12.346], [10.278, 4.246, 11.353], [1.816, 8.737, 11.625], [6.963, 6.134, 8.214], [6.933, 4.547, 8.504], [9.638, 9.558, 10.989], [4.485, 0.013, 5.236], [7.141, 6.102, 14.995], [4.47, 0.942, 7.75], [1.274, 2.103, 12.05], [0.477, 1.61, 7.893], [4.698, 9.013, 7.298], [1.615, 8.083, 7.085], [3.24, 3.182, 15.005], [10.291, 5.868, 9.331], [4.222, 6.594, 6.579], [8.226, 4.9, 12.964], [7.876, 3.427, 10.861], [10.227, 4.294, 7.235], [6.672, 10.283, 8.613], [4.412, 8.867, 11.029], [1.859, 2.35, 18.159], [5.058, 1.201, 6.233], [1.954, 8.144, 13.143], [3.952, 9.093, 5.835], [9.947, 10.494, 9.702], [4.401, 7.62, 5.298], [2.312, 8.982, 5.876], [0.42, 6.954, 7.013], [4.053, 6.247, 12.67], [8.428, 6.353, 7.511], [4.196, 3.191, 9.705], [5.656, 6.439, 7.322], [0.344, 8.448, 11.058], [4.059, 3.789, 8.174], [2.634, 1.406, 11.649], [3.246, 1.989, 10.261], [7.167, 3.235, 9.415], [4.502, 2.638, 5.782], [7.608, 0.792, 7.714], [0.862, 3.185, 7.71], [8.03, 2.126, 8.585], [7.134, 7.626, 10.919], [2.197, 10.322, 11.634], [0.713, 4.863, 10.194], [9.959, 5.845, 7.752], [2.048, 3.235, 6.61], [8.196, 8.83, 10.806], [10.395, 0.1, 8.147], [7.367, 6.601, 9.718], [1.39, 3.783, 9.137], [3.802, 5.15, 5.978], [4.42, 10.06, 9.917], [3.743, 1.611, 12.878], [8.996, 0.065, 7.285], [2.341, 4.387, 12.965], [1.985, 4.138, 14.524], [0.916, 9.347, 7.886], [8.926, 3.749, 12.069], [5.716, 2.619, 9.807], [5.637, 8.002, 10.501], [6.688, 1.162, 6.398], [1.896, 5.722, 10.872], [2.917, 7.122, 7.494], [7.103, 7.128, 12.467], [6.421, 8.236, 18.601], [7.455, 3.244, 17.083], [9.438, 2.488, 19.737], [6.788, 0.353, 24.764], [8.802, 9.971, 16.212], [4.945, 1.164, 15.2], [8.718, 6.129, 23.124], [10.101, 5.465, 19.776], [1.086, 6.514, 17.85], [9.982, 4.089, 22.383], [2.002, 5.657, 15.226], [9.934, 0.74, 18.876], [6.729, 7.039, 16.797], [8.52, 6.517, 17.745], [4.97, 4.093, 18.923], [5.318, 7.044, 20.07], [0.189, 2.471, 21.395], [5.315, 5.929, 23.634], [9.09, 7.555, 20.893], [5.696, 2.426, 21.781], [1.436, 3.734, 20.306], [3.628, 9.521, 23.592], [6.866, 9.911, 19.618], [10.347, 6.027, 21.799], [7.654, 7.707, 22.418], [3.464, 0.065, 20.571], [2.579, 10.156, 18.063], [7.33, 8.724, 15.986], [6.7, 4.931, 24.608], [0.607, 3.332, 14.76], [0.42, 7.63, 22.888], [5.548, 9.972, 23.574], [2.655, 8.898, 19.716], [6.341, 8.565, 21.045], [7.462, 2.796, 22.674], [6.206, 6.21, 21.794], [10.028, 3.983, 17.444], [3.634, 7.876, 21.213], [2.04, 2.592, 22.509], [10.334, 1.068, 16.808], [2.792, 0.664, 22.336], [6.113, 8.0, 23.744], [3.73, 7.611, 18.642], [1.42, 10.148, 16.381], [6.091, 5.693, 18.494], [6.433, 0.385, 21.957], [4.674, 4.216, 22.611], [8.883, 10.069, 20.183], [3.561, 6.661, 24.136], [2.964, 4.224, 21.585], [0.879, 8.263, 20.218], [3.459, 1.378, 18.838], [8.596, 9.387, 23.035], [9.94, 0.921, 22.479], [10.277, 9.198, 17.752], [8.952, 2.516, 24.713], [2.221, 0.747, 14.893], [1.888, 5.755, 22.101], [4.508, 1.407, 23.16], [1.22, 4.272, 18.399], [3.142, 4.824, 17.802], [8.23, 1.045, 23.595], [0.837, 0.62, 20.369], [10.217, 9.428, 21.73], [8.354, 4.172, 23.809], [4.031, 2.655, 20.411], [4.606, 2.575, 17.694], [5.424, 0.46, 18.767], [2.511, 7.788, 22.892], [1.506, 9.719, 22.64], [3.011, 6.636, 16.988], [10.006, 7.321, 18.807], [10.468, 9.531, 15.055], [5.642, 3.997, 13.523], [9.364, 7.064, 13.897], [0.679, 7.463, 14.634], [3.982, 7.806, 14.004], [9.242, 2.885, 15.825], [0.165, 1.232, 13.472], [4.648, 9.202, 12.587], [6.288, 1.457, 16.887], [8.052, 1.068, 15.357], [4.084, 5.335, 20.247], [6.834, 0.516, 12.76], [6.516, 3.351, 20.036], [2.307, 8.342, 15.884], [9.033, 2.561, 13.156], [8.304, 4.29, 18.752], [4.746, 7.0, 15.979], [7.98, 0.292, 17.971]]}, "structure_after_r2SCAN": {"cell_angstrom": [10.5, 10.5, 30.0], "elements": "Si O O Si Si Si Si O O Si Si O Si O O O O O O Si O O Si O O O O Si O Si O Si O O O O O O Si O O O Si O Si O Si Si O Si O Si Si O O Si O O O O O O O Si O Si O O O O O O O O O O Hf O O O O O O Hf Hf O Hf Hf Hf Hf O Hf O O Hf Hf Hf O O O O O O Hf Hf O O O O O O O Hf O O Hf O O O O O Hf O Hf O O O O O O O Hf O Hf O Hf Hf O O O Hf O Hf Hf O Rb O Lu Lu Lu Lu O Lu O O Rb O O O Lu O O", "tags": "111001111100101010001101100110101000101010111000011100101001101101110101111211211211111112111211211121221121112122111221211122121221121121112211111111111111111111", "positions_angstrom": [[3.493, 1.736, 14.398], [4.145, 4.393, 10.795], [2.926, 8.181, 10.635], [3.596, 3.694, 6.626], [5.059, 10.08, 8.446], [7.907, 6.448, 13.547], [3.152, 5.311, 11.716], [9.466, 10.452, 12.27], [10.296, 4.373, 11.383], [1.735, 8.801, 11.528], [6.963, 6.134, 8.214], [6.933, 4.547, 8.504], [9.544, 9.594, 10.945], [4.485, 0.013, 5.236], [7.064, 6.213, 14.898], [4.47, 0.942, 7.75], [1.204, 2.174, 11.915], [0.477, 1.61, 7.893], [4.698, 9.013, 7.298], [1.615, 8.083, 7.085], [3.19, 3.275, 14.894], [10.278, 5.879, 9.323], [4.222, 6.594, 6.579], [8.195, 4.963, 12.952], [7.909, 3.484, 10.822], [10.227, 4.294, 7.235], [6.672, 10.283, 8.613], [4.35, 8.898, 10.955], [1.722, 2.561, 17.943], [5.058, 1.201, 6.233], [1.881, 8.185, 13.029], [3.952, 9.093, 5.835], [9.908, 10.532, 9.681], [4.401, 7.62, 5.298], [2.312, 8.982, 5.876], [0.42, 6.954, 7.013], [4.053, 6.35, 12.534], [8.428, 6.353, 7.511], [4.221, 3.195, 9.684], [5.656, 6.439, 7.322], [0.25, 8.488, 11.007], [4.059, 3.789, 8.174], [2.568, 1.468, 11.548], [3.226, 2.014, 10.175], [7.173, 3.241, 9.404], [4.502, 2.638, 5.782], [7.608, 0.792, 7.714], [0.862, 3.185, 7.71], [8.03, 2.126, 8.585], [7.049, 7.674, 10.855], [2.096, 10.388, 11.569], [0.728, 4.891, 10.172], [9.959, 5.845, 7.752], [2.048, 3.235, 6.61], [8.1, 8.884, 10.739], [10.395, 0.1, 8.147], [7.34, 6.614, 9.708], [1.39, 3.783, 9.137], [3.802, 5.15, 5.978], [4.402, 10.126, 9.901], [3.684, 1.695, 12.756], [8.996, 0.065, 7.285], [2.382, 4.433, 12.827], [1.968, 4.254, 14.375], [0.916, 9.347, 7.886], [8.927, 3.845, 12.034], [5.734, 2.606, 9.812], [5.551, 8.01, 10.398], [6.688, 1.162, 6.398], [1.938, 5.779, 10.754], [2.917, 7.122, 7.494], [7.003, 7.163, 12.388], [6.307, 8.47, 18.386], [7.345, 3.453, 16.823], [9.342, 2.736, 19.478], [6.686, 0.592, 24.518], [8.679, 10.152, 15.969], [4.836, 1.216, 15.074], [8.616, 6.368, 22.878], [10.003, 5.693, 19.528], [0.951, 6.722, 17.564], [9.88, 4.328, 22.136], [2.0, 5.789, 15.035], [9.829, 0.992, 18.624], [6.624, 7.255, 16.622], [8.41, 6.741, 17.548], [4.852, 4.317, 18.69], [5.218, 7.269, 19.853], [0.09, 2.715, 21.149], [5.214, 6.168, 23.387], [8.986, 7.789, 20.647], [5.593, 2.679, 21.536], [1.33, 3.983, 20.066], [3.526, 9.76, 23.346], [6.777, 10.144, 19.41], [10.247, 6.262, 21.562], [7.553, 7.946, 22.172], [3.364, 0.297, 20.337], [2.479, 10.374, 17.851], [7.207, 8.911, 15.746], [6.598, 5.17, 24.361], [0.571, 3.499, 14.594], [0.318, 7.869, 22.642], [5.446, 10.211, 23.327], [2.559, 9.133, 19.5], [6.23, 8.805, 20.824], [7.36, 3.035, 22.428], [6.115, 6.438, 21.549], [9.901, 4.218, 17.164], [3.547, 8.113, 20.986], [1.938, 2.831, 22.262], [10.224, 1.257, 16.539], [2.69, 0.903, 22.09], [6.012, 8.239, 23.498], [3.621, 7.836, 18.432], [1.303, 10.281, 16.203], [6.005, 5.902, 18.283], [6.332, 0.624, 21.71], [4.572, 4.455, 22.364], [8.8, 10.315, 19.947], [3.46, 6.9, 23.89], [2.857, 4.463, 21.346], [0.782, 8.493, 19.968], [3.35, 1.609, 18.601], [8.495, 9.626, 22.789], [9.839, 1.16, 22.233], [10.186, 9.403, 17.519], [8.851, 2.755, 24.467], [2.124, 0.868, 14.72], [1.787, 5.994, 21.855], [4.406, 1.646, 22.914], [1.076, 4.474, 18.155], [3.023, 5.012, 17.637], [8.128, 1.284, 23.348], [0.738, 0.879, 20.113], [10.114, 9.669, 21.499], [8.252, 4.411, 23.563], [3.912, 2.897, 20.161], [4.503, 2.789, 17.46], [5.334, 0.694, 18.574], [2.41, 8.027, 22.645], [1.405, 9.958, 22.394], [2.923, 6.818, 16.831], [9.902, 7.546, 18.577], [10.374, 9.662, 14.854], [5.586, 4.125, 13.563], [9.274, 7.194, 13.782], [0.591, 7.552, 14.539], [3.895, 7.894, 13.895], [9.132, 3.064, 15.553], [0.13, 1.265, 13.36], [4.596, 9.269, 12.495], [6.204, 1.645, 16.698], [7.902, 1.233, 15.142], [3.992, 5.569, 20.02], [6.693, 0.71, 12.503], [6.416, 3.576, 19.795], [2.229, 8.503, 15.724], [9.026, 2.648, 13.105], [8.181, 4.524, 18.483], [4.665, 7.142, 15.835], [7.886, 0.478, 17.736]]}, "run_times": ["melt and quench of 2 cells with the learned potential PET-MAD, 64 runs (162 atoms): 2,003 to 5,338 s each on 4 vCPUs (AMD EPYC, Intel Xeon).", "r²SCAN relaxation, 128 runs (162 atoms): 145 to 901 s each on 16 vCPUs (AMD EPYC, Intel Xeon).", "HSE06 single point, 4 runs (162 atoms): 586 to 920 s each on 16 vCPUs (AMD EPYC, Intel Xeon)."]}